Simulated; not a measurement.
{"formula": "HgZnO2", "space_group": "Pna2_1", "property": "effective masses", "method": {"name": "r²SCAN without spin–orbit coupling or phonons, as the bare bands' conductivity masses, averaged over each edge's carriers at 300 K", "program": "The DFT code and BoltzTraP2 26.3.1"}, "notes": ["A carrier's mass is the harmonic mean over directions.", "The distance to the next band is the least at one k-point, among the states within 0.1 eV of the edge.", "Coordinates of k are in the reciprocal axes of the conventional cell.", "The remaining notes are on the crystal's structure and ground state.", "The gap of an oxide of Zn, Cd, In or tetravalent Sn in r²SCAN is often half the real one."], "caution": "Some of these results are doubtful; see the notes after them.", "structure": {"cell": {"a": 5.947, "b": 7.031, "c": 6.069}, "sites": [["Hg", "4a", 0.0263, 0.1271, 0], ["Zn", "4a", 0.065, 0.3777, 0.4041], ["O", "4a", 0.017, 0.4057, 0.0816], ["O", "4a", 0.1072, 0.8523, 0.9519]], "relaxed_in": "r²SCAN", "starting_structure": "a calculated one from the Alexandria database"}, "values": {"electron_mass_mₑ": 0.31, "electron_masses_by_direction_mₑ": {"along b": 0.18, "along c": 0.48, "along a": 0.5}, "electron_density_of_states_mass_mₑ": 0.34, "effective_density_of_conduction_states_at_300_K_per_cm3": 5e+18, "conduction_bottom_at": "Γ", "distance_to_the_next_conduction_band_eV": 2.34, "hole_mass_mₑ": 4.1, "hole_masses_by_direction_mₑ": {"along b": 1.9, "along a": 6.5, "along c": 21}, "hole_density_of_states_mass_mₑ": 12, "effective_density_of_valence_states_at_300_K_per_cm3": 9.9e+20, "valence_top_at": "near k = (0.13, 0.5, 0.21)", "distance_to_the_next_valence_band_eV": 0.0}, "ground_state": {"method": "r²SCAN", "program": "dft", "energy_above_hull_meV_per_atom": 87, "magnetic_order": "none"}, "notes_on_the_results": {"notes": ["HSE06 puts the valence top at zone-boundary point k = (0, 0.5, 0.5), so the holes' masses may differ from these.", "The gap of these bands, 1.44 eV, is well under HSE06's with spin–orbit coupling, 2.65, so a light band's mass is probably too light.", "The remaining notes are on the crystal's structure and ground state.", "Another structure of this formula, one built by analogy with a form of HgCdO₂, in space group R-3m, lies 29 meV per atom below the crystal."], "on_the_method": {"known_error": "We have no test on bands as narrow as its holes', whose masses depend strongly on the functional, and whose real carriers often hop as small polarons."}}, "run_times": {"this_property": ["r²SCAN single point with band energies, 2 runs (16 atoms, 36 k-points): 9 s (bands at 1 k-point) and 24 s (bands at 45 k-points) on 4 vCPUs (AMD EPYC).", "r²SCAN single point with band energies, 5 runs (16 atoms, 36 k-points): from 15 s (bands at 172 k-points) to 33 s (bands at 320 k-points) on 16 vCPUs (AMD EPYC), summing to 2.2 min.", "BoltzTraP2, band interpolation and Boltzmann transport (16 atoms, 7 bands, 699 irreducible k-points): 16 s on 4 vCPUs (AMD EPYC).", "Together these used 38 vCPU-minutes."]}}